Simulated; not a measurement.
{"formula": "Ca2Ni3AuGe4", "space_group": "P-4m2", "property": "relaxed structure and formation energy", "method": {"name": "r²SCAN", "program": "dft", "known_error": "On alloys and other crystals with few anions or none in our tests, it missed measured formation enthalpies by 0.05 eV per atom and volumes by 1.5% on average. Its competing phases and elements may have used any of our builds. Put on one zero, their energies agreed within 0.13 meV per atom in nine of ten, but about one magnetic run in fifty ended in another state."}, "notes": ["A learned potential took the relaxation's first steps, and DFT finished it. No distortion of lower symmetry was looked for, except any that an order of spins or orbitals brings, so the crystal may be unstable against one.", "The values with spin–orbit coupling rest on a further run, with no atom moved. All the others leave it out.", "The hull is built from a list of measured and predicted phases of these elements, in the same method. Most of those were relaxed by a learned potential and then loosely by DFT, which in a few left the potential's cell as it was.", "In our tests the cohesive energies of 22 transition metals missed by 0.4 eV per atom on average, and a compound carries its elements' errors in proportion.", "The states at the Fermi level are averaged over about 0.1 eV.", "A label such as Ni1 counts that element's sites, in the structure's order.", "The formation energy is relative to fcc Ca, ferromagnetic fcc Ni, fcc Au and diamond Ge.", "Our list of phases has no other structure of this formula, so none was compared."], "structure": {"cell": {"a": 4.149, "c": 9.884}, "sites": [["Ca", "2g", 0, 0.5, 0.2565], ["Ni", "1a", 0, 0, 0], ["Ni", "2g", 0, 0.5, 0.6185], ["Au", "1b", 0.5, 0.5, 0], ["Ge", "1c", 0.5, 0.5, 0.5], ["Ge", "1d", 0, 0, 0.5], ["Ge", "2g", 0, 0.5, 0.8545]], "relaxed_in": "r²SCAN", "before_relaxation": {"source": "a calculated one from the Alexandria database", "space_group": "P-4m2", "cell": {"a": 4.193, "c": 9.993}, "sites": [["Ca", "2g", 0, 0.5, 0.2564], ["Ni", "1a", 0, 0, 0], ["Ni", "2g", 0, 0.5, 0.6199], ["Au", "1b", 0.5, 0.5, 0], ["Ge", "1c", 0.5, 0.5, 0.5], ["Ge", "1d", 0, 0, 0.5], ["Ge", "2g", 0, 0.5, 0.8557]]}}, "values": {"formation_energy_eV_per_atom": -0.502, "energy_above_hull_meV_per_atom": 66, "cohesive_energy_eV_per_atom": 4.21, "band_gap_eV": 0.0, "states_at_fermi_level_per_eV_per_atom": 0.47, "unenhanced_sommerfeld_coefficient_mJ_per_K2_per_mol_of_atoms": 1.1, "density_g_per_cm3": 7.26, "volume_Å3_per_atom": 17.01, "magnetic_order": "none", "formation_energy_with_spin_orbit_eV_per_atom": -0.509, "band_gap_with_spin_orbit_eV": 0.0, "states_at_fermi_level_with_spin_orbit_per_eV_per_atom": 0.47, "dimensions_of_bonding": 3, "is_polar": false, "nearest_neighbours_Å": {"Ni–Ge": 2.33, "Au–Ge": 2.52, "Ca–Ge": 3.13}, "neighbours": {"Ca": "8 Ge (4 at 3.13 and 4 at 3.18 Å), 6 Ni (4 at 3.18 and 2 at 3.28 Å) and 2 Au at 3.28 Å", "Ni1": "4 Ge at 2.52 Å, 4 Au at 2.93 Å and 4 Ca at 3.28 Å", "Ni2": "5 Ge (1 at 2.33 and 4 at 2.38 Å) and 4 Ca at 3.18 Å", "Au": "4 Ge at 2.52 Å, 4 Ni at 2.93 Å and 4 Ca at 3.28 Å", "Ge1 and Ge2": "4 Ni at 2.38 Å, 4 Ge at 2.93 Å and 4 Ca at 3.18 Å", "Ge3": "3 Ni (1 at 2.33 and 2 at 2.52 Å), 2 Au at 2.52 Å and 4 Ca at 3.13 Å"}, "shortest_distances_of_other_pairs_Å": {"Ni–Ni": 3.75}, "lowest_mixture_of_other_formulas": [{"formula": "CaNi2Ge2", "space_group": "I4/mmm", "share_of_atoms": 0.5, "formation_energy_eV_per_atom": -0.557, "structure_is_from": "the Materials Project"}, {"formula": "CaAuGe", "space_group": "Pnma", "share_of_atoms": 0.3, "formation_energy_eV_per_atom": -0.788, "structure_is_from": "the Materials Project"}, {"formula": "NiGe", "space_group": "Pnma", "share_of_atoms": 0.2, "formation_energy_eV_per_atom": -0.263, "structure_is_from": "the Materials Project"}], "energy_above_that_mixture_meV_per_atom": 66}, "notes_on_the_results": {"notes": ["No lower state came from starting with parallel or opposed spins."]}, "run_times": {"relaxation_and_ground_state": ["The learned potential PET-OMat, first guess at the structure, which DFT may not use (10 atoms): 9 s on 4 vCPUs (Intel Xeon).", "r²SCAN single point, 10 runs: from 13 s (10 atoms, 196 k-points, light settings) to 64 s (20 atoms, 98 k-points, spin-polarised, light settings) on 4 vCPUs, summing to 4.8 min.", "r²SCAN single point (20 atoms, 128 k-points, spin-polarised, light settings): 35 s on 16 vCPUs (AMD EPYC).", "r²SCAN relaxation, 2 runs (10 atoms, 5 steps): 11 s (256 k-points) and 14 s (576 k-points) on 16 vCPUs (AMD EPYC).", "r²SCAN single point with band energies (10 atoms, 256 k-points, bands at 144 k-points): 16 s on 16 vCPUs (AMD EPYC).", "r²SCAN single point with density of states (10 atoms, 147 k-points, 1,176-point k-mesh for the density of states): 66 s on 4 vCPUs (Intel Xeon).", "r²SCAN+SOC single point with density of states (10 atoms, 147 k-points, 1,176-point k-mesh for the density of states): 26 s on 16 vCPUs (AMD EPYC).", "Together these used 52 vCPU-minutes."]}}